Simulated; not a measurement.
{"formula": "Ca4Rh2Zn3", "space_group": "C2/m", "property": "optical response and colour of a metal", "method": {"name": "r²SCAN", "program": "dft", "known_error": "In our tests on 21 metals, its reflectance near 633 nm missed the measured one by 4 percentage points in the median, but by 19 to 28 in copper, TiN and AuAl₂, and in an earlier test by 38 in VN."}, "notes": ["The spectrum is that of independent particles, without local fields or spin–orbit coupling. The free electrons' damping isn't calculated, but taken as 0.1 eV. The transitions between bands are smeared by 0.1 eV, and their lifetimes, which would smooth peaks and dips, are left out.", "A reflectance is a flat surface's at normal incidence, and the colour is that of its mirror reflection in daylight. They and ε are means over polarisations. The film is free-standing and has that mean ε, and the sunlight is AM1.5G. The sphere is far smaller than the wavelength, and a value for a range is a mean over photon energy.", "The lowest plasmon is taken as the first energy at which ε₁ rises through zero with an ε₂ under 2, or under 5 if that zero is sharp. The strongest peak of energy loss can lie far higher. Over 8 eV ε₁ often grazes zero, so the plasmon can be many eV wide, and another zero could have counted. Its energy hasn't been tested against measurement."], "values": {"unscreened_plasma_energy_of_free_electrons_eV": 3.36, "least_unscreened_plasma_energy_over_polarisations_eV": 2.76, "polarisation_of_plasmon_and_onset": "in the direction in which the crystal conducts best", "lowest_plasmon_eV": 8.15, "interband_onset_eV": null, "reflectance_percent": {"450 nm": 45, "550 nm": 49, "633 nm": 55, "650 nm": 56}, "permittivity_at_633_nm": {"ε1": -5.1, "ε2": 11}, "interband_ε2": {"0.5 eV": 67, "0.75 eV": 44, "1 eV": 29, "1.25 eV": 23, "1.5 eV": 16, "2 eV": 10, "3 eV": 7.3, "5 eV": 3.8}, "plasmonic_quality_−ε1/ε2_at_633_nm": 0.48, "colour_CIELAB": {"L*": 76, "a*": 3, "b*": 5, "C*": 6}, "sunlight_absorbed_by_an_opaque_piece_percent": 41, "daylight_through_a_10_nm_film_percent": 42, "width_of_hyperbolic_range_eV": 0.0, "absorption_of_a_small_sphere_in_water_um2_per_um3": {"400 to 700 nm": 28, "700 to 1350 nm": 7.1}, "mean_interband_ε2_from_800_to_2500_nm": 33}, "structure": {"cell": {"a": 15.646, "b": 4.036, "c": 7.043, "beta": 109.71}, "sites": [["Ca", "4i", 0.2288, 0, 0.1834], ["Ca", "4i", 0.4266, 0, 0.6339], ["Rh", "4i", 0.4071, 0, 0.0525], ["Zn", "2a", 0, 0, 0], ["Zn", "4i", 0.0977, 0, 0.7371]], "relaxed_in": "r²SCAN", "starting_structure": "a calculated one from the Alexandria database"}, "ground_state": {"method": "r²SCAN", "program": "dft", "energy_above_hull_meV_per_atom": 16, "magnetic_order": "none"}, "notes_on_the_results": {"notes": ["The free electrons' plasma energy is 3.36 eV (3.8 along b, 3.5 nearly perpendicular to the ab plane and 2.8 at 10° from a). The plasmon is given for light polarised in the direction in which the crystal conducts best. With the transitions between bands, the lowest plasmon lies at 8.15 eV, where that polarisation's ε₁ rises through zero and ε₂, with the free electrons' part, is 1.7.", "For light polarised in the direction in which the crystal conducts best, the ε₂ of the transitions between bands is already over 1 at 0.3 eV, the lowest energy that is looked at, so no onset is given. A clear window, in which it stays under 1 just above the plasmon, is looked for only where the plasmon lies under 5 eV.", "At 633 nm, by axis, ε is −9.6 + 11i along b, −4.7 + 11i at 25° from a and −0.85 + 10i at 45° from c. Depending on the polarisation, the reflectance runs from 47 to 66%, a contrast of 19 points.", "The absorption of a small sphere of it in water has no strong, clear peak between 0.5 and 5 eV, but rises to 97 μm² per μm³ by 5 eV. The sphere's plasmon needs ε₁ near −3.5 and a small ε₂.", "From 2.35 eV to 3.68 eV, ε₁ is negative for one polarisation and positive for another, and that is the widest of several such stretches. But to count as hyperbolic it has to be larger in size than ε₂ in both, and no such range is 0.05 eV wide. Within that stretch it comes nearest at 3.04 eV, where ε is −4.4 + 6.4i along b and 1.6 + 7.5i at 49° from c."]}, "run_times": {"this_property": ["r²SCAN single point with independent-particle optics (9 atoms, 288 k-points, 146 bands, k·p interpolation between the k-points): 2.6 min on 4 vCPUs (AMD EPYC)."]}}